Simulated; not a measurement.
{"formula": "HfPd5Al4", "space_group": "P4/mmm", "property": "orbital make-up of the electronic states", "method": {"name": "r²SCAN, with Löwdin's projections of the states", "program": "our DFT code", "known_error": "In our tests on 61 crystals, our DFT code and VASP agreed within 0.05 eV on a centre and 1 point on a share nine times in ten, but another choice of orbitals often changes a share by 10 to 60% of itself, and typically moves a centre by 0.1 eV, or by 0.3 for an early metal's d and 0.7 for a metal's p."}, "notes": ["Our DFT code projects the states on free atoms' orbitals, made orthogonal by Löwdin's method, and our own script averages over energy, so counts and shares are approximate.", "The values leave out spin–orbit coupling."], "caution": "The crystal's structure or ground state is in some doubt; see the notes after the results.", "values": {"filled_shells": null, "shares_at_the_fermi_level_percent": null}, "structure": {"cell": {"a": 3.04, "c": 16.139}, "sites": [["Hf", "1a", 0, 0, 0], ["Pd", "1d", 0.5, 0.5, 0.5], ["Pd", "2h", 0.5, 0.5, 0.1222], ["Pd", "2h", 0.5, 0.5, 0.3094], ["Al", "2g", 0, 0, 0.2136], ["Al", "2g", 0, 0, 0.4051]], "relaxed_in": "r²SCAN", "starting_structure": "a calculated one from the Alexandria database"}, "ground_state": {"method": "r²SCAN", "program": "our DFT code", "energy_above_hull_meV_per_atom": 50, "magnetic_order": "antiferromagnetic", "kind_of_order_is_decided_in_this_method": false}, "notes_on_the_results": {"notes": ["A run for this analysis departs from the ground state's: a moment differs by 0.29 μB. So one of the two isn't converged, or they are in different states. For that reason its figures, which follow, don't count as the crystal's values. Filled states per atom, of the shells that this analysis covers, with their centre, and in brackets their mean energies around the 10% and the 90% mark: Hf 5d, 2.9 electrons at −2.32 eV (−5.21 to −0.19); Pd 4d, 9.3 electrons at −4.09 eV (−5.87 to −2.38); Al 3p, 2.2 electrons at −4.28 eV (−7.91 to −0.70). Energies are from the Fermi level, and states are counted down to −12 eV, or −17 for Hf 5d and Al 3p. A shell may have gaps between its marks, and a little weight in a distant band can pull either one far out.", "A run for this analysis departs from the ground state's: a moment differs by 0.29 μB. So one of the two isn't converged, or they are in different states. For that reason its figures, which follow, don't count as the crystal's values. States at the Fermi level, per eV and per atom of each element: Hf 5d 1.413, Pd 4d 0.213 and Al 3p 0.256. So the states there are 33% Hf 5d, 25% Pd 4d, 24% Al 3p and 17% in other orbitals. All the states, of both spins, per eV and atom: 0.423 at the Fermi level. Below it they average 0.486 over 0.3 eV and 0.409 over 1.5 eV, and above it 0.452 and 0.361. Within 1.5 eV of the Fermi level, and averaged over about 0.1 eV, that density is highest (0.50) at −0.15 eV. It is lowest (0.26) at +1.30 eV.", "The remaining notes are on the crystal's structure and ground state.", "The magnetic order is undecided, since the lowest states are too close to rank with confidence. DFT often gives a metal weak moments that the real one lacks, so this one's may not be real."]}, "run_times": {"this_property": ["Our DFT code, r²SCAN single point with density of states, 4 runs (20 atoms, 1,452-point k-mesh for the density of states, spin-polarised): from 84 s (432 k-points) to 2.9 min (972 k-points) on 16 vCPUs (AMD EPYC), summing to 8.1 min."]}}